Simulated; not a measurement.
{"formula": "Ba2LaRhO6", "space_group": "Fm-3m", "property": "magnetocrystalline anisotropy and orbital moments", "method": {"name": "r²SCAN with spin–orbit coupling, by second variation with a local stand-in for r²SCAN's exchange–correlation kernel in the spins' response", "program": "dft", "known_error": "On 20 ferromagnetic metals in our tests, given their measured structures and orders, it had the measured easy direction for 15 and the anisotropy constant within a factor of two for 10, but another order can reverse its sign."}, "notes": ["These values belong to the calculated collinear order, which may well not be the real one, and another order would have others.", "The finest k-mesh has 216 points, with 94 empty bands and a smearing of 0.1 eV.", "By its cubic symmetry the crystal has no anisotropy of second order.", "The remaining notes are on the crystal's structure and ground state.", "Without a U, r²SCAN can turn an insulating oxide or halide with moments into a metal.", "r²SCAN can give a metal moments that are too large, or that the real one lacks, and can choose the wrong order."], "caution": "The crystal's structure or ground state is in some doubt; see the notes after the results.", "values": {"anisotropy_constant_MJ_per_m3": null}, "structure": {"cell": {"a": 8.556}, "sites": [["Ba", "8c", 0.25, 0.25, 0.25], ["La", "4a", 0, 0, 0], ["Rh", "4b", 0.5, 0.5, 0.5], ["O", "24e", 0.272, 0, 0]], "relaxed_in": "r²SCAN", "starting_structure": "a calculated one from the Alexandria database"}, "ground_state": {"method": "r²SCAN", "program": "dft", "energy_above_hull_meV_per_atom": 0, "magnetic_order": "ferromagnetic"}, "notes_on_the_results": {"notes": ["None of the figures below is given as a value, since it is an oxide or a halide that comes out as a metal, which is often false and then spoils the anisotropy.", "Spin–orbit coupling is added to the collinear state by second variation. In r²SCAN the spin moments within atomic spheres are Rh 0.97, O 0.12 μB. The net spin moment gives μ₀M = 0.15 T.", "Orbital moments within atomic spheres, in second variation, with the spins along a, and positive where parallel to the atom's spin: Rh 0.110; O 0.007 μB.", "The remaining notes are on the crystal's structure and ground state.", "The Rh ions lie on a symmetry axis and, by a rough count from the net moment, may have their d level partly filled. Uniform strains that split it led to no clearly lower state, but no run started from a Jahn–Teller distortion that alternates from ion to ion. So r²SCAN could have missed a gap that needs such a distortion, or an order of the orbitals or charges.", "The ground state leaves out spin–orbit coupling, which is strong on Rh, and can change or remove the moments, and with them the order and any gap."]}, "run_times": {"this_property": ["r²SCAN single point with force-theorem magnetic anisotropy (10 atoms, 6×6×6 k-mesh, spin-polarised): 34 s on 4 vCPUs (AMD EPYC)."]}}